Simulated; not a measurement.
{"material": "amorphous SiO₂/largely crystalline HfO₂ with an oxide layer of 75% Ga and 25% Te", "family": "dipole layers between amorphous silica and largely crystalline hafnia", "design": {"dopant": "Te", "codopant": "Ga", "share": 75}, "added_cations_1e14_per_cm2": {"Ga": 5.44, "Te": 1.81}, "method": "Learned potentials made this structure. NEP89 quenched the two films, and PET-MAD relaxed them, and then, with every mass set to 25 u, melted the middle of the stack at 5000 K, held it at 3200 K for 4.5 ps, cooled it to 1400 K in 9 ps and then to 100 K, and relaxed it. r²SCAN at 500 eV (PAW, Γ point, dipole correction) then relaxed it for up to 12 steps, towards 0.12 eV/Å. Atoms tagged 0 stayed where the potentials put them, and those tagged 2 moved as one body. The undoped stacks' and crystalline oxides' values were calculated beforehand in the DFT code, with the same PAW files. A threshold shift is the vacuum step of a blank, which is the same stack with a layer of HfO₂, less this stack's.", "check_against_measurements": "This method missed its check: for six elements, differences between mean shifts were 0.32 V off, where 0.25 was allowed and predicting no change gives 0.44. That supports a large change's direction, and not its size. The other quantities are unchecked. No measured shift was compared for Ga. No measured shift was compared for Te.", "limits": "There is no silicon channel, gate metal or fixed charge, and the layer was put at the interface by hand. The potentials have no explicit long-range electrostatics. PET-MAD's energies favour large dipoles more than r²SCAN's do, so it probably exaggerates differences between layers. The slab's free faces can set its gap. The melt's height is fixed by an assumed volume for each oxide, which the added thickness mostly repeats.", "note": "This is one small glass. Its step scatters from glass to glass by 0.6 to 1.2 V, depending on the layer, so only the mean of many is a prediction. A state's shares are as the DFT code divides it among the atoms, and another division would give other shares.", "zero_of_the_shifts": "The blank only adds HfO₂ to HfO₂, which should shift nothing, yet its vacuum step lies 0.26 ± 0.05 V from that of the stack with no layer, for an unknown cause. So the zero of these shifts is unsure by about that much, and those from the blank were mostly more negative than the measured ones. This layer's mean shift is negative from the blank and positive from the stack with no layer, so the calculation doesn't show which way it moves a threshold.", "threshold_shift_of_all_cells_V": {"mean": -0.071, "standard_error": 0.067, "cells": 128, "mean_from_the_stack_with_no_layer": 0.193}, "r2SCAN": {"vacuum_step_hafnia_less_silica_eV": -1.557, "slab_gap_eV": 4.097, "highest_filled_state_shares": {"Si": 0.0, "O": 0.96, "Hf": 0.04, "Ga": 0.0, "Te": 0.0}, "lowest_empty_state_shares": {"Si": 0.0, "O": 0.44, "Hf": 0.25, "Ga": 0.02, "Te": 0.29}, "threshold_shift_V": 0.077, "largest_force_left_eV_per_angstrom": 0.09, "dopants": {"Ga": {"effective_coordination_number": 4.13, "oxygen_bond_angstrom": 1.875, "share_of_its_oxygens_on_Si": 0.39, "share_of_its_oxygens_on_Hf": 0.65}, "Te": {"effective_coordination_number": 2.97, "oxygen_bond_angstrom": 1.896, "share_of_its_oxygens_on_Si": 0.0, "share_of_its_oxygens_on_Hf": 0.67}}, "Si_O_Si_bridges": 42, "oxygens_on_one_Si": 12, "O_O_bonds": 0}, "structure_from_the_learned_potentials": {"cell_angstrom": [10.5, 10.5, 29.0], "elements": "Si O Si O O O O O O Si O O Si O O O Si O O O Si O O O Si O O O O O Si O Si Si Si Si Si Si O O O O O Si Si O O O Si O O Si O Si Si O O Si O Si O O O O Si O O O O O Si O O Hf O O O O O O O O Hf Hf O Hf O O Hf O O O O O O O O O Hf Hf Hf Hf Hf Hf Hf O Hf O O O O O Hf Hf Hf Hf O O O Hf O O O Hf O O O Hf O O O O O Hf Hf O O O O Hf O Hf O O O Ga O Ga O O O O O O Ga Te Te Ga O Ga O O Ga O O", "tags": "001010011000010001111111000001010000111000110110110101100110010001101110211221221112112121212112221212111221111211212211222211222212122112121221111111111111111111111", "positions_angstrom": [[4.132, 8.754, 5.972], [2.688, 8.373, 5.271], [8.786, 0.541, 16.253], [7.721, 10.191, 6.334], [5.579, 4.98, 15.488], [3.812, 10.216, 6.58], [1.936, 1.716, 6.091], [2.369, 2.001, 11.008], [4.185, 8.679, 12.476], [5.612, 3.394, 6.684], [0.353, 2.418, 8.181], [10.269, 0.332, 6.687], [8.254, 7.881, 8.508], [9.42, 2.811, 10.346], [8.756, 3.938, 7.943], [3.432, 5.638, 8.391], [9.342, 2.672, 8.774], [3.518, 10.263, 10.593], [1.879, 4.778, 11.836], [6.589, 3.312, 10.915], [3.381, 7.555, 11.636], [4.112, 4.118, 10.362], [9.239, 3.362, 12.811], [1.269, 6.249, 9.788], [0.407, 1.832, 6.642], [3.043, 1.366, 8.36], [9.001, 9.326, 8.491], [4.945, 4.82, 6.261], [0.233, 7.231, 5.592], [8.339, 8.076, 12.63], [9.237, 6.753, 6.031], [3.43, 7.748, 10.024], [8.638, 3.799, 6.316], [2.546, 6.866, 9.016], [3.883, 5.871, 6.836], [1.753, 7.31, 6.118], [1.058, 6.118, 11.379], [7.978, 4.23, 13.317], [4.9, 1.712, 10.024], [9.83, 2.774, 5.815], [2.514, 5.866, 5.94], [5.71, 3.415, 8.289], [2.532, 0.199, 12.927], [1.653, 1.488, 12.42], [7.04, 8.724, 6.114], [4.102, 6.131, 11.939], [0.114, 1.171, 12.05], [8.46, 1.379, 8.296], [5.399, 3.241, 9.861], [8.011, 1.138, 11.996], [4.424, 7.41, 6.86], [8.507, 6.818, 11.629], [5.634, 8.903, 5.31], [3.51, 4.595, 11.774], [9.288, 2.068, 11.79], [9.16, 6.843, 7.654], [8.917, 5.226, 5.603], [3.367, 1.233, 9.935], [8.12, 7.276, 10.073], [3.354, 1.25, 6.792], [6.888, 8.104, 7.636], [10.004, 6.184, 11.689], [7.098, 3.296, 6.019], [4.581, 2.198, 6.28], [8.854, 0.055, 7.446], [2.621, 1.407, 16.474], [5.143, 0.709, 12.644], [1.863, 7.658, 7.738], [7.684, 5.567, 12.391], [1.039, 7.701, 16.387], [3.934, 10.28, 12.185], [8.114, 7.74, 5.368], [9.173, 1.606, 23.675], [1.32, 2.873, 15.624], [7.655, 4.917, 20.034], [6.364, 1.603, 23.725], [9.174, 5.108, 23.673], [6.434, 3.342, 18.11], [1.434, 3.354, 21.914], [3.929, 8.604, 23.676], [6.382, 7.834, 14.94], [7.818, 1.708, 20.111], [3.724, 6.968, 19.285], [10.468, 10.352, 23.302], [5.208, 2.373, 15.828], [5.453, 4.046, 19.608], [3.924, 1.61, 23.671], [5.559, 5.994, 19.083], [7.802, 1.605, 22.202], [7.935, 0.208, 17.684], [3.965, 6.854, 21.716], [10.338, 1.093, 16.38], [9.18, 8.606, 23.676], [7.365, 8.126, 17.565], [2.627, 9.862, 17.923], [3.921, 5.108, 23.677], [6.363, 5.104, 23.726], [3.959, 3.361, 21.716], [7.067, 3.322, 16.134], [5.218, 6.855, 23.302], [8.864, 0.045, 19.591], [2.553, 5.106, 22.2], [9.006, 3.417, 19.392], [2.233, 6.082, 16.17], [7.51, 6.941, 19.166], [6.684, 3.355, 21.913], [10.471, 6.855, 23.298], [7.978, 8.677, 20.07], [3.624, 6.815, 14.758], [5.126, 0.682, 18.455], [10.158, 1.594, 19.307], [9.21, 3.354, 21.719], [1.933, 3.998, 19.154], [9.721, 8.164, 17.055], [7.801, 5.105, 22.202], [3.804, 10.198, 19.647], [9.213, 10.353, 21.718], [1.115, 5.105, 23.723], [9.218, 6.504, 18.089], [1.14, 0.882, 18.091], [1.114, 1.604, 23.729], [6.37, 8.606, 23.728], [6.688, 10.354, 21.91], [5.214, 3.355, 23.3], [0.123, 4.432, 19.722], [10.336, 9.668, 18.373], [6.689, 6.856, 21.915], [5.221, 10.353, 23.3], [1.437, 10.355, 21.914], [3.964, 10.352, 21.719], [3.617, 7.512, 17.214], [9.214, 6.856, 21.716], [0.567, 4.856, 15.778], [2.556, 8.606, 22.202], [2.55, 1.605, 22.203], [3.904, 3.261, 18.566], [3.282, 5.136, 20.202], [1.44, 6.857, 21.908], [2.435, 1.288, 19.776], [10.464, 3.354, 23.302], [5.142, 8.668, 19.165], [7.806, 8.605, 22.203], [1.121, 8.603, 23.725], [2.708, 8.509, 20.107], [1.825, 7.39, 12.086], [8.15, 8.14, 14.417], [8.878, 9.542, 15.545], [6.401, 1.954, 12.21], [6.678, 3.263, 13.611], [1.156, 2.936, 17.689], [1.573, 2.445, 13.724], [2.266, 5.694, 18.107], [9.124, 6.996, 15.471], [8.76, 3.874, 17.351], [4.428, 3.598, 14.719], [5.4, 6.435, 14.18], [3.292, 9.154, 16.253], [9.369, 5.323, 16.306], [4.074, 3.704, 12.975], [6.185, 9.578, 17.761], [2.912, 4.12, 15.631], [7.922, 1.656, 15.529], [4.252, 1.911, 17.33], [5.05, 9.77, 16.276], [8.246, 4.597, 14.91]]}, "structure_after_r2SCAN": {"cell_angstrom": [10.5, 10.5, 29.0], "elements": "Si O Si O O O O O O Si O O Si O O O Si O O O Si O O O Si O O O O O Si O Si Si Si Si Si Si O O O O O Si Si O O O Si O O Si O Si Si O O Si O Si O O O O Si O O O O O Si O O Hf O O O O O O O O Hf Hf O Hf O O Hf O O O O O O O O O Hf Hf Hf Hf Hf Hf Hf O Hf O O O O O Hf Hf Hf Hf O O O Hf O O O Hf O O O Hf O O O O O Hf Hf O O O O Hf O Hf O O O Ga O Ga O O O O O O Ga Te Te Ga O Ga O O Ga O O", "tags": "001010011000010001111111000001010000111000110110110101100110010001101110211221221112112121212112221212111221111211212211222211222212122112121221111111111111111111111", "positions_angstrom": [[4.132, 8.754, 5.972], [2.688, 8.373, 5.271], [9.05, 0.89, 16.114], [7.721, 10.191, 6.334], [5.812, 5.364, 15.29], [3.812, 10.216, 6.58], [1.936, 1.716, 6.091], [2.367, 2.049, 10.982], [4.277, 8.764, 12.409], [5.612, 3.394, 6.684], [0.353, 2.418, 8.181], [10.269, 0.332, 6.687], [8.254, 7.881, 8.508], [9.433, 2.799, 10.343], [8.756, 3.938, 7.943], [3.432, 5.638, 8.391], [9.342, 2.672, 8.774], [3.533, 10.315, 10.594], [1.95, 4.878, 11.889], [6.604, 3.365, 10.901], [3.451, 7.629, 11.599], [4.128, 4.191, 10.33], [9.317, 3.492, 12.745], [1.286, 6.281, 9.825], [0.407, 1.832, 6.642], [3.043, 1.366, 8.36], [9.001, 9.326, 8.491], [4.945, 4.82, 6.261], [0.233, 7.231, 5.592], [8.391, 8.232, 12.559], [9.237, 6.753, 6.031], [3.459, 7.772, 9.986], [8.638, 3.799, 6.316], [2.546, 6.866, 9.016], [3.883, 5.871, 6.836], [1.753, 7.31, 6.118], [1.116, 6.206, 11.423], [8.088, 4.404, 13.232], [4.891, 1.768, 10.039], [9.83, 2.774, 5.815], [2.514, 5.866, 5.94], [5.71, 3.415, 8.289], [2.594, 0.286, 12.933], [1.698, 1.564, 12.419], [7.04, 8.724, 6.114], [4.172, 6.207, 11.933], [0.149, 1.229, 12.106], [8.46, 1.379, 8.296], [5.403, 3.286, 9.859], [8.044, 1.24, 12.103], [4.424, 7.41, 6.86], [8.575, 6.945, 11.606], [5.634, 8.903, 5.31], [3.577, 4.674, 11.758], [9.332, 2.131, 11.819], [9.16, 6.843, 7.654], [8.917, 5.226, 5.603], [3.369, 1.277, 9.927], [8.148, 7.315, 10.058], [3.354, 1.25, 6.792], [6.888, 8.104, 7.636], [10.07, 6.318, 11.754], [7.098, 3.296, 6.019], [4.581, 2.198, 6.28], [8.854, 0.055, 7.446], [2.887, 1.771, 16.355], [5.197, 0.793, 12.641], [1.863, 7.658, 7.738], [7.726, 5.693, 12.29], [1.286, 8.046, 16.237], [3.988, 10.37, 12.171], [8.114, 7.74, 5.368], [9.484, 2.002, 23.523], [1.58, 3.233, 15.503], [7.95, 5.306, 19.893], [6.675, 2.0, 23.573], [9.485, 5.504, 23.52], [6.72, 3.725, 18.003], [1.745, 3.751, 21.761], [4.24, 9.0, 23.524], [6.598, 8.169, 14.909], [8.105, 2.096, 19.964], [4.001, 7.343, 19.108], [10.779, 10.749, 23.149], [5.462, 2.746, 15.773], [5.738, 4.437, 19.481], [4.235, 2.007, 23.519], [5.838, 6.372, 18.922], [8.112, 2.002, 22.05], [8.204, 0.579, 17.543], [4.276, 7.25, 21.564], [10.592, 1.45, 16.256], [9.491, 9.003, 23.523], [7.631, 8.503, 17.436], [2.89, 10.224, 17.777], [4.232, 5.504, 23.524], [6.674, 5.5, 23.574], [4.27, 3.758, 21.564], [7.313, 3.645, 16.037], [5.529, 7.251, 23.15], [9.137, 0.429, 19.442], [2.864, 5.502, 22.048], [9.318, 3.804, 19.256], [2.484, 6.433, 16.007], [7.782, 7.327, 19.036], [6.995, 3.751, 21.76], [10.782, 7.251, 23.145], [8.254, 9.074, 19.928], [3.863, 7.173, 14.638], [5.412, 1.049, 18.338], [10.452, 1.973, 19.193], [9.521, 3.75, 21.566], [2.219, 4.366, 19.01], [9.993, 8.514, 16.929], [8.112, 5.502, 22.049], [4.073, 10.571, 19.504], [9.524, 10.75, 21.566], [1.425, 5.502, 23.571], [9.481, 6.879, 17.969], [1.404, 1.247, 17.955], [1.425, 2.0, 23.577], [6.681, 9.003, 23.575], [6.998, 10.75, 21.758], [5.524, 3.752, 23.147], [0.418, 4.84, 19.574], [10.597, 10.045, 18.224], [7.0, 7.252, 21.763], [5.532, 10.75, 23.148], [1.748, 10.752, 21.761], [4.275, 10.748, 21.567], [3.871, 7.904, 17.057], [9.525, 7.253, 21.563], [0.814, 5.218, 15.614], [2.867, 9.002, 22.05], [2.861, 2.002, 22.05], [4.188, 3.634, 18.45], [3.556, 5.531, 20.051], [1.751, 7.253, 21.756], [2.72, 1.667, 19.627], [10.775, 3.75, 23.15], [5.409, 9.038, 19.018], [8.117, 9.002, 22.051], [1.432, 9.0, 23.573], [2.998, 8.88, 19.959], [1.904, 7.488, 12.087], [8.343, 8.49, 14.341], [9.137, 9.894, 15.401], [6.437, 2.075, 12.244], [6.779, 3.473, 13.588], [1.412, 3.305, 17.555], [1.672, 2.6, 13.654], [2.571, 6.036, 17.934], [9.346, 7.335, 15.354], [9.035, 4.24, 17.21], [4.721, 3.926, 14.588], [5.629, 6.844, 14.039], [3.544, 9.537, 16.103], [9.607, 5.66, 16.122], [4.195, 3.735, 12.891], [6.441, 9.939, 17.619], [3.166, 4.47, 15.448], [8.172, 2.001, 15.4], [4.499, 2.264, 17.236], [5.292, 10.156, 16.155], [8.449, 4.888, 14.768]]}, "run_times": ["melt and quench of 2 cells with the learned potential PET-MAD, 64 runs (165 atoms): 2,039 to 6,008 s each on 4 vCPUs (AMD EPYC, Intel Xeon).", "r²SCAN relaxation, 128 runs (165 atoms): 120 to 684 s each on 16 vCPUs (AMD EPYC, Intel Xeon).", "HSE06 single point, 4 runs (165 atoms): 611 to 783 s each on 16 vCPUs (AMD EPYC)."]}